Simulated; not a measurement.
{"formula": "FeF2", "space_group": "P4_2/mnm", "property": "relaxed structure and ground state", "method": {"name": "rev-vdW-DF2", "program": "VASP 6.6.1", "in_general": "The crystal is relaxed with density functional theory in VASP, a plane-wave PAW code, using rev-vdW-DF2, a nonlocal van der Waals functional, with spin. DFT starts from a learned potential's guess (PET-MAD or PET-OMat) where that lies near the starting structure, and from the starting structure too where the guess goes far. A few collinear magnetic orders are tried wherever a moment survives, and the relaxation keeps the starting symmetry unless such an order lowers it. All this is at 0 K, for perfectly ordered crystals, without zero-point energy, spin–orbit coupling or a Hubbard U. VASP gives the energies, forces and stresses, and our own optimiser moves the atoms and the cell, with the stress corrected for the finite cutoff.", "caveats": ["This functional's exchange is a GGA's, which makes a magnetic insulator's gap far too narrow, or closes it. In our test rev-vdW-DF2 gave NiCl₂ 1.0 eV, where HSE06 gave 4.2."]}, "notes": ["This functional's exchange is a GGA's, which makes a magnetic insulator's gap far too narrow, or closes it. In our test rev-vdW-DF2 gave NiCl₂ 1.0 eV, where HSE06 gave 4.2."], "values": {"volume_Å3_per_atom": 12.16, "density_g_per_cm3": 4.27, "formation_energy_eV_per_atom": -1.978, "band_gap_eV": 0.33, "least_direct_gap_eV": 0.33, "magnetic_order": "antiferromagnetic", "net_spin_moment_μB_per_formula_unit": 0.0, "largest_atomic_spin_moment_μB": 3.3}, "structure": {"cell": {"a": 4.671, "c": 3.344}, "sites": [["Fe", "2a", 0, 0, 0], ["F", "4f", 0.3, 0.3, 0]], "relaxed_in": "rev-vdW-DF2", "starting_structure": "a measured one from the Crystallography Open Database", "before_relaxation": {"space_group": "P4_2/mnm", "cell": {"a": 4.695, "c": 3.31}, "sites": [["Fe", "2a", 0, 0, 0], ["F", "4f", 0.301, 0.301, 0]]}}, "measured": ["Measured at an unlisted temperature: a = 4.695 Å and c = 3.310 Å (Baur and Khan, Acta Crystallographica B, 1971; COD 9007536). The relaxed volume is the same. In the measured cell, the relaxed fractional coordinates put every atom within 0.01 Å of its measured place."], "notes_on_the_results": {"notes": ["Relaxed FeF₂: space group P4_2/mnm, 6 atoms in the primitive cell, 12.16 Å³ per atom, 4.27 g/cm³", "Neighbours: Fe has 6 F (2 at 1.98 and 4 at 2.13 Å) [FeF₆ octahedron, angles 77 to 103°]. F has 3 Fe (1 at 1.98 and 2 at 2.13 Å). The shortest Fe–Fe distance is 3.34 Å.", "Formation energy: −1.978 eV per atom, from ferromagnetic bcc Fe (space group Im-3m) and F₂ molecules.", "Magnetism: antiferromagnetic, with no net moment. Spins are parallel out to 3.34 Å, and opposed in all of the Fe–Fe pairs at 3.70 Å and in none at 4.67 Å. The spins form alternating (100) layers, 2.3 Å apart. The moments within atomic spheres, whose radii are about 0.4 of each atom's shortest bond and so grow with it, are Fe ±3.30 μB.", "This is the lowest state found from nine collinear starts. On the structure relaxed from parallel spins, rougher runs with fewer k-points give the states these energies in meV per Fe, by the share of Fe–Fe pairs that are opposed: this order (none at 3.38 Å, all at 3.71 Å and none at 4.67 Å), −50; none at 3.38 Å, half at 3.71 Å and all at 4.67 Å, −28; none at 3.38 Å, half at 3.71 Å and half at 4.67 Å, −26; all at 3.38 Å, half at 3.71 Å and half at 4.67 Å, −21; parallel, 0. With each relaxed and with the full k-points, this state lies 52 meV per Fe below parallel spins. The list leaves out further states, from −21 up.", "Band gap (rev-vdW-DF2): 0.33 eV, direct, at A. The valence bands are as high at a point near k = (0.5, 0.5, 0.36), to within 0.01 eV. Here k is in the reciprocal axes of the conventional cell."]}, "run_times": {"this_calculation": ["VASP, rev-vdW-DF2 single point, 13 runs: from 14 s (6 atoms, 175 k-points, light settings) to 2.5 min (12 atoms, 64 k-points, spin-polarised, light settings) on 16 vCPUs, summing to 12 min.", "VASP, rev-vdW-DF2 single point (24 atoms, 32 k-points, spin-polarised, light settings): 1.8 h on 32 vCPUs (AMD EPYC).", "The learned potential PET-OMat, finite-difference Hessian to precondition DFT's relaxation, 3 runs (6 atoms): 7 to 12 s each on 4 vCPUs, summing to 28 s.", "VASP, rev-vdW-DF2 relaxation, 3 runs (6 atoms, spin-polarised): from 1.7 min (250 k-points, 3 steps) to 2.5 min (250 k-points, 4 steps) on 16 vCPUs, summing to 5.9 min.", "VASP, rev-vdW-DF2 single point with band energies (6 atoms, 300 k-points, bands at 305 k-points, spin-polarised): 2.7 min on 16 vCPUs (Intel Xeon).", "Together these used 62 vCPU-hours."]}}